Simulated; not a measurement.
{"what": "The passage of one Co atom through monolayer 1H-WS₂ with O in place of one S of the upper face.", "series": ["Metals through monolayer 1H-WS₂ with O in place of one S of the upper face (the metal changes)", "Co through openings in monolayer 1H-WS₂ (the opening changes)", "Co through sheets with O in place of one chalcogen of the upper face (the sheet changes)"], "method": "Plane-wave PAW DFT in our DFT code, with a smooth cutoff about 540 eV, Gaussian smearing of 0.01 eV, a dipole correction and a search for lower electronic states at each minimum and top. Structures, and every value that names no other method, are from r²SCAN+rVV10 on Γ alone, at its own lattice constant. The values of HSE06+rVV10, rev-vdW-DF2, RPBE are single points at those structures, and not their own minima or saddles. HSE06's rVV10 has our DFT code's own fitted damping. RPBE has no dispersion. Each value under energies includes the change that r²SCAN+rVV10 gave on a Γ-centred 3×3 k-mesh. The periodic cell is neutral, with one guest, and the sheet free-standing, with no substrate, metal film or field. Energies are static, with no zero-point or thermal terms, and with collinear spin and no spin–orbit coupling.", "search": "The learned potential PET-MAD-S 1.6 proposed the structures: it dropped the atom on up to ten spots of each face (or of one, where they're alike) and put it at 16 random places in the sheet, all within 2.4 Å of the defect's middle, and relaxed 14 ways through, of which 3 had their minima relaxed in DFT. The minima and tops given here were then relaxed in r²SCAN+rVV10, with every atom free and the cell fixed, the tops by a climbing elastic band. The atom was also dropped into the widest channel in r²SCAN+rVV10 itself. The path is the lowest over all those hops, which may be joined through copies by symmetry. Hops that looked far lower than the highest weren't climbed. No path was tried on which the atom stays behind in place of one of the sheet's, so a lower route may exist.", "lab_check": "The barriers are unchecked, as we found no measured one for a metal's passage through a known opening. Against related measurements, mostly on supported sheets or bulk crystals, r²SCAN+rVV10 missed two of our marks. Taking a top under the free atom's energy plus 0.3 eV as passable, it gave 4 of 5 reported outcomes (3 of them inferred with DFT's help), but not the only one that was blocked, Au at bilayer silica. For K on graphene it gave a binding 46% (0.46 eV) stronger, and a height just over 7% lower, than those on graphite, against marks of 25% and 7%. It met our marks on 6 bond lengths in graphene's holes (1.2% off on average; 4 are EXAFS fits of N-doped carbon powders) and on adatoms' sites and magnetism (5 of 6 right, but not Co's site).", "known_errors": "The search can miss a lower path or minimum. A second one, with other random starts and twice the effort, moved 5 of 58 random cases' barriers by over 0.1 eV: one down by 0.4 eV (53%), and four up by 8 to 14%. Another learned potential led DFT to a barrier over 0.1 eV lower in 2 of 27 (by 4 to 5%), and to such a deeper minimum in 1 of 28 (by 7% of its binding). Cells about twice as large moved 10 barriers by 0.05 eV on average (1.5% of their mean, but 45% of the smallest), and their binding energies by up to 7%, though the cases that depend most on the k-mesh weren't among them. In 4 cases VASP, on the same structures, differed by up to 0.02 eV in the barrier (at most 8%) and up to 0.13 eV in the binding energy (29% of that one).", "definitions": "A minimum counts if the guest has pulled none of the sheet's atoms from its place and lies within 3.2 Å of the defect's axis, or else only where no other was found. A landing is the lowest such one that an atom dropped from that side relaxed into, which can lie within the sheet, or at which the proposed paths stopped at over 2.1 Å from the middle on that side, if the way from there has the same top. A barrier is the path's top over that landing, so it leaves out the energy to get away again afterwards. The binding energy is the free atom's and the empty sheet's, less that of the deepest minimum that counts, which needn't lie on the path. A height is over the sheet's middle plane, as that lies about the atom. The solid metal is hcp Co.", "empty_sheet": {"cell": "W27S53O1", "unstrained_lattice_constant_A": 3.17, "faces_are_alike": false, "widest_straight_channel_radius_to_the_nuclei_A": 1.78, "cell_moment_muB": {"r²SCAN+rVV10": 0.0, "HSE06+rVV10": 0.0, "rev-vdW-DF2": 0.0, "RPBE": 0.0}, "highest_filled_and_lowest_empty_level_from_the_upper_vacuum_eV": {"r²SCAN+rVV10": [-5.95, -4.04], "HSE06+rVV10": [-6.23, -3.89]}, "about": "This is the lowest form that was found from starts near the plain cut. One whose atoms have hopped to other sites could be lower.", "largest_move_as_the_opening_relaxed_A": 0.17}, "free_atom_moment_muB": {"r²SCAN+rVV10": 3.0, "HSE06+rVV10": 3.0, "rev-vdW-DF2": 3.0, "RPBE": 3.0}, "energies": {"barrier_from_above_eV": {"r²SCAN+rVV10": 3.53, "HSE06+rVV10": 3.85, "rev-vdW-DF2": 3.32, "RPBE": 3.68}, "barrier_from_below_eV": {"r²SCAN+rVV10": 3.8, "HSE06+rVV10": 4.0, "rev-vdW-DF2": 3.65, "RPBE": 4.04}, "binding_energy_eV": {"r²SCAN+rVV10": 2.14, "HSE06+rVV10": 1.11, "rev-vdW-DF2": 2.5, "RPBE": 1.69}, "top_over_the_free_atom_eV": {"r²SCAN+rVV10": 1.67, "HSE06+rVV10": 2.88, "rev-vdW-DF2": 1.15, "RPBE": 2.34}, "deepest_minimum_over_the_solid_metal_eV": {"r²SCAN+rVV10": 2.76}, "top_over_the_solid_metal_eV": {"r²SCAN+rVV10": 6.56}, "deepest_minimum_over_an_adatom_on_the_perfect_sheet_eV": {"r²SCAN+rVV10": 0.01, "HSE06+rVV10": 0.02, "rev-vdW-DF2": 0.01, "RPBE": 0.01}, "top_over_an_adatom_on_the_perfect_sheet_eV": {"r²SCAN+rVV10": 3.81, "HSE06+rVV10": 4.02, "rev-vdW-DF2": 3.66, "RPBE": 4.05}}, "agreement": {"barrier_from_above": "The 4 functionals span 0.53 eV (15% of r²SCAN+rVV10's value), and agree on the sign.", "binding_energy": "The 4 functionals span 1.39 eV (65% of r²SCAN+rVV10's value), and agree on the sign.", "top_over_the_free_atom": "The 4 functionals span 1.73 eV (104% of r²SCAN+rVV10's value), and agree on the sign."}, "rates": {"about": "log₁₀ of the passages a second of an atom at the upper landing, by Arrhenius's law with an assumed, and not calculated, attempt frequency of 10¹³ per second. It leaves out getting away on the far side, and the atom's leaving by easier ways.", "at_100_C": {"r²SCAN+rVV10": -34.7, "HSE06+rVV10": -39.0, "rev-vdW-DF2": -31.8, "RPBE": -36.7, "spread_in_decades": 7.2}, "at_400_C": {"r²SCAN+rVV10": -13.4, "HSE06+rVV10": -15.8, "rev-vdW-DF2": -11.9, "RPBE": -14.6, "spread_in_decades": 4.0}}, "landing_from_above": {"height_A": 2.42, "nearest_neighbours_A": {"O": [2.05], "S": [2.1, 2.1], "W": [2.48]}, "guest_hirshfeld_moment_muB": 1.31, "guest_bader_charge_e": 0.59, "largest_move_of_a_sheet_atom_A": 0.12, "cell_moment_muB": {"r²SCAN+rVV10": 1.0, "HSE06+rVV10": 1.0, "rev-vdW-DF2": 1.0, "RPBE": 1.0}, "highest_filled_and_lowest_empty_level_from_the_upper_vacuum_eV": {"r²SCAN+rVV10": [-4.55, -3.83], "HSE06+rVV10": [-4.41, -3.68]}}, "landing_from_below": {"height_A": -2.53, "nearest_neighbours_A": {"S": [2.1, 2.1, 2.15], "W": [2.52]}, "guest_hirshfeld_moment_muB": 1.12, "guest_bader_charge_e": 0.5, "largest_move_of_a_sheet_atom_A": 0.11, "cell_moment_muB": {"r²SCAN+rVV10": 1.0, "HSE06+rVV10": 1.0, "rev-vdW-DF2": 1.0, "RPBE": 1.0}, "highest_filled_and_lowest_empty_level_from_the_upper_vacuum_eV": {"r²SCAN+rVV10": [-5.07, -4.36], "HSE06+rVV10": [-5.29, -3.89]}}, "top_of_the_path": {"height_A": -0.03, "nearest_neighbours_A": {"W": [2.17, 2.18, 2.18], "S": [2.37, 2.37, 2.38, 2.38, 2.49]}, "guest_hirshfeld_moment_muB": 0.61, "guest_bader_charge_e": 0.27, "largest_move_of_a_sheet_atom_A": 0.38, "cell_moment_muB": {"r²SCAN+rVV10": 1.0, "HSE06+rVV10": 1.0, "rev-vdW-DF2": 1.0, "RPBE": 1.0}, "highest_filled_and_lowest_empty_level_from_the_upper_vacuum_eV": {"r²SCAN+rVV10": [-5.13, -4.46], "HSE06+rVV10": [-5.3, -4.13]}, "energy_of_bending_the_sheet_alone_eV": 3.77}, "path": {"about": "From above to below, in r²SCAN+rVV10, without the finer mesh. Energies count from the landing from above, and the images' include the smearing's entropy.", "steps": [{"minimum_eV": 0.0, "height_A": 2.42, "nearest_neighbours_A": {"O": [2.05], "S": [2.1, 2.1], "W": [2.48]}}, {"hop": "climbed", "top_eV": 3.51, "images_height_A": [2.42, 2.25, 2.05, 1.73, 0.83, -0.03, -0.79, -1.55, -2.0], "images_eV": [0.0, 0.43, 0.55, 0.63, 2.03, 3.51, 2.15, 0.61, 0.2], "images_cell_moment_muB": [1.0, 1.0, 1.0, 1.0, 1.0, 1.0, 1.0, 1.0, 1.0]}, {"minimum_eV": 0.2, "height_A": -2.0, "nearest_neighbours_A": {"S": [2.04, 2.06, 2.06], "W": [2.68, 2.68, 2.74]}}, {"hop": "not climbed, as it looked far lower than the highest"}, {"minimum_eV": -0.27, "height_A": -2.53, "nearest_neighbours_A": {"S": [2.1, 2.1, 2.15], "W": [2.52]}}], "crosses_this_far_from_the_axis_A": 1.9, "higher_paths_tops_eV": [3.79, 4.08]}, "structures": {"about": "Cartesian positions in Å, from r²SCAN+rVV10, of the guest and of 24 of the sheet's atoms about its way.", "cell": [[14.265, 8.236, 0.0], [-14.265, 8.236, 0.0], [0.0, 0.0, 17.0]], "empty": ["W 3.15 -1.82 -0.02", "W 1.52 0.88 -0.08", "S 3.10 0.01 1.53", "S 3.17 0.01 -1.59", "W -1.52 0.88 -0.08", "O 0.00 0.00 1.01", "S 0.00 0.00 -1.73", "W -3.16 3.64 0.00", "S -1.55 2.68 1.53", "S -1.60 2.74 -1.59", "W 0.00 3.64 -0.02", "S 1.55 2.68 1.53", "S 1.60 2.74 -1.59", "S 0.00 5.46 1.56", "S 0.00 5.49 -1.56", "W 3.16 3.64 0.00", "W -3.15 -1.82 -0.02", "S -1.54 -2.68 1.53", "S -1.57 -2.75 -1.59", "W 0.00 -1.76 -0.08", "S 1.54 -2.68 1.53", "S 1.57 -2.75 -1.59", "S -3.10 0.01 1.53", "S -3.17 0.01 -1.59"], "landing_from_above": ["Co 1.38 0.80 2.37", "W 3.16 -1.84 -0.03", "W 1.55 0.89 -0.11", "S 3.15 -0.06 1.61", "S 3.18 0.00 -1.59", "W -1.53 0.90 -0.07", "O 0.02 0.01 1.05", "S 0.00 0.00 -1.71", "W -3.17 3.65 0.00", "S -1.56 2.69 1.53", "S -1.60 2.74 -1.59", "W -0.01 3.66 -0.03", "S 1.52 2.76 1.61", "S 1.59 2.75 -1.59", "S -0.01 5.48 1.56", "S 0.00 5.50 -1.57", "W 3.16 3.64 0.01", "W -3.15 -1.82 -0.02", "S -1.54 -2.69 1.53", "S -1.57 -2.75 -1.59", "W 0.01 -1.77 -0.07", "S 1.55 -2.69 1.53", "S 1.57 -2.76 -1.59", "S -3.10 0.01 1.53", "S -3.17 0.01 -1.59"], "landing_from_below": ["Co 1.67 0.96 -2.62", "W 3.15 -1.84 -0.03", "W 1.54 0.89 -0.10", "S 3.08 0.00 1.51", "S 3.24 -0.04 -1.66", "W -1.52 0.90 -0.08", "O 0.01 0.01 0.97", "S -0.06 -0.04 -1.81", "W -3.17 3.65 0.00", "S -1.55 2.68 1.53", "S -1.61 2.75 -1.60", "W -0.02 3.65 -0.03", "S 1.55 2.67 1.51", "S 1.58 2.83 -1.66", "S 0.00 5.46 1.57", "S -0.01 5.51 -1.56", "W 3.17 3.65 -0.01", "W -3.15 -1.82 -0.02", "S -1.54 -2.68 1.53", "S -1.57 -2.76 -1.58", "W 0.02 -1.77 -0.08", "S 1.54 -2.69 1.53", "S 1.58 -2.77 -1.60", "S -3.09 0.01 1.53", "S -3.18 0.02 -1.58"], "top_of_the_path": ["Co 0.00 1.85 -0.07", "W 3.22 -1.87 -0.03", "W 1.85 0.70 -0.08", "S 3.26 -0.09 1.60", "S 3.35 -0.09 -1.68", "W -1.85 0.70 -0.09", "O 0.00 -0.08 0.99", "S 0.00 -0.03 -1.70", "W -3.20 3.67 0.00", "S -1.59 2.69 1.49", "S -1.62 2.75 -1.55", "W 0.00 4.02 0.00", "S 1.59 2.69 1.49", "S 1.62 2.75 -1.55", "S 0.00 5.66 1.66", "S 0.00 5.69 -1.63", "W 3.20 3.67 0.00", "W -3.22 -1.87 -0.03", "S -1.56 -2.69 1.53", "S -1.59 -2.76 -1.59", "W 0.00 -1.79 -0.07", "S 1.56 -2.69 1.53", "S 1.59 -2.76 -1.59", "S -3.26 -0.09 1.60", "S -3.35 -0.09 -1.68"]}, "run_times": ["relaxation with r²SCAN+rVV10 in our DFT code (3 atoms): 5 s on 8 vCPUs (AMD EPYC).", "starting structures, relaxed by the learned potential PET-MAD-S 1.6 (81 atoms): 51 s on 4 vCPUs (AMD EPYC).", "r²SCAN+rVV10 relaxations in our DFT code, with searches for lower electronic states, 22 runs (81 to 82 atoms): 87 to 1,262 s each on 16 vCPUs (AMD EPYC, Intel Xeon).", "a search for resting places and paths, by the learned potential PET-MAD-S 1.6 (82 atoms): 1,264 s on 8 vCPUs (Intel Xeon).", "r²SCAN+rVV10 climbing elastic band in our DFT code, with a search for lower electronic states at its top, 5 runs (82 atoms): 2,101 to 3,299 s each on 16 vCPUs (AMD EPYC, Intel Xeon).", "single points in our DFT code, with searches for lower electronic states, by r²SCAN+rVV10, rev-vdW-DF2, RPBE, 5 runs (1 to 82 atoms): 204 to 708 s each on 16 vCPUs (AMD EPYC).", "HSE06+rVV10 single point in our DFT code, started from r²SCAN+rVV10's, with searches for lower electronic states, 5 runs (1 to 82 atoms): 25 to 78 s each on one H200.", "single points in our DFT code, with searches for lower electronic states, by r²SCAN+rVV10 (81 atoms): 309 s on 16 vCPUs (AMD EPYC).", "r²SCAN+rVV10 relaxation of the solid metal in our DFT code (2 atoms): 16 s on 8 vCPUs (AMD EPYC)."]}